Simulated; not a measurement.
{"material": "amorphous Sc₀.₆B₀.₄O₁.₅ on 4H-SiC", "family": "amorphous insulators on GaN and silicon carbide", "design": {"channel": "4H-SiC", "host": "Sc", "guest": "B", "share": 0.4, "nitrogen": 0}, "what": "one periodic stack of amorphous Sc₀.₆B₀.₄O₁.₅ and 4H-SiC(0001), with two interfaces", "formula": "Sc25B17C120H24O75Si120", "method": "Quenched from the melt with the learned potential PET-MAD, and partly relaxed in r²SCAN with the channel's inner planes held. The barriers use this stack's line-up, HSE06 edges for the channel, and dielectric-dependent PBE0 edges for the vibrating glass. The channel is two mirrored halves, whose backs are capped with hydrogen and face each other across a gap.", "check_against_measurements": {"summary": "Barriers for holes were compared with 18 photoemission values from three groups, mostly of simple oxides on GaN. A change of insulator within one group's values was 0.63 eV off, against 1.03 eV for predicting no change, but among the metal oxides alone it was hardly better than predicting no change. Barriers for electrons failed the same check (1.6 eV off, no better than no change), and oxynitrides, the interface's own dipole and the other properties are unchecked.", "properties": {"barrier for holes": {"bar": "missed, with an error in a change of 0.63 eV, where 0.5 was allowed and predicting no change gives 1.03", "least_change_taken_as_resolved": "0.65 eV"}}, "failed": {"barrier for electrons": "an error in a change of 1.63 eV, against a bar of 0.50 and 1.60 for predicting no change"}}, "known_limit": "Against 12 measured cases on GaN and SiC, ten of this method's conduction edges were within about 0.8 eV, as often high as low. MgO's was about 3 eV too low, and that of an oxide of Al and Ti 1.5 eV too high. So a change in the barrier for electrons between insulators was no better than predicting none.", "caveats": ["By our own rule, a cell is partly crystallised if its cations' strongest Bragg peak is over half a perfect crystal's. Glassy ones have 0.15 to 0.4 of it, and some lie between.", "The hybrid's gaps of these glasses can miss those of real films by about 2 eV either way. Silica's is 9.9 eV against a measured 8.9 (Afanas'ev and Stesmans, 2000), and MgO's barriers on GaN are 2.3 eV for holes and 0.1 for electrons, against a measured 1.2 and 2.8 (Supardan and colleagues, 2019)."], "quench_ps": 13.8, "partly_crystallised": false, "strongest_bragg_peak_of_the_cations": 0.215, "barriers_ev": {"electrons": 1.167, "holes": 2.693}, "r2scan_gap_at_one_k_point_ev": 2.844, "largest_force_left_ev_angstrom": 0.048, "structure_from_learned_potential": {"lattice_angstrom": [[9.228, 5.328, 0.0], [-9.228, 5.328, 0.0], [0.0, 0.0, 47.294]], "sites_fractional": [["Si", 0.0034, 0.4999, 0.5795], ["Si", 0.1648, 0.8359, 0.5796], ["Si", 0.0038, 0.0055, 0.5784], ["Si", 0.1702, 0.3371, 0.5801], ["Si", 0.3363, 0.668, 0.5818], ["Si", 0.3395, 0.171, 0.5781], ["Si", 0.5026, 0.505, 0.5805], ["Si", 0.6722, 0.8407, 0.5801], ["Si", 0.5018, 0.0075, 0.5779], ["Si", 0.6711, 0.3399, 0.5804], ["Si", 0.8379, 0.673, 0.58], ["Si", 0.8336, 0.1703, 0.5793], ["C", 0.1701, 0.6703, 0.5676], ["C", 0.3327, 0.0005, 0.5656], ["C", 0.1724, 0.1715, 0.5663], ["C", 0.3363, 0.5043, 0.5664], ["C", 0.5024, 0.8379, 0.5677], ["C", 0.5043, 0.3391, 0.5665], ["C", 0.6703, 0.6724, 0.567], ["C", 0.8355, 0.0042, 0.5658], ["C", 0.6674, 0.1721, 0.5657], ["C", 0.8377, 0.505, 0.5666], ["C", 0.0019, 0.8366, 0.5656], ["C", 0.0021, 0.3346, 0.566], ["Si", 0.1674, 0.6671, 0.5269], ["Si", 0.3327, 0.9996, 0.5258], ["Si", 0.1678, 0.1679, 0.5263], ["Si", 0.3338, 0.5008, 0.5267], ["Si", 0.5003, 0.8336, 0.5268], ["Si", 0.5009, 0.3347, 0.5265], ["Si", 0.6673, 0.6678, 0.5267], ["Si", 0.8333, 0.0004, 0.5262], ["Si", 0.6668, 0.1679, 0.5261], ["Si", 0.8339, 0.5007, 0.5266], ["Si", 0.0, 0.8333, 0.5261], ["Si", 0.0003, 0.3335, 0.5264], ["C", 0.1667, 0.5, 0.513], ["C", 0.3333, 0.8333, 0.513], ["C", 0.1667, 1.0, 0.513], ["C", 0.3333, 0.3333, 0.513], ["C", 0.5, 0.6667, 0.513], ["C", 0.5, 0.1667, 0.513], ["C", 0.6667, 0.5, 0.513], ["C", 0.8333, 0.8333, 0.513], ["C", 0.6667, 1.0, 0.513], ["C", 0.8333, 0.3333, 0.513], ["C", 0.0, 0.6667, 0.513], ["C", 0.0, 0.1667, 0.513], ["Si", 0.1667, 0.5, 0.473], ["Si", 0.3333, 0.8333, 0.473], ["Si", 0.1667, 1.0, 0.473], ["Si", 0.3333, 0.3333, 0.473], ["Si", 0.5, 0.6667, 0.473], ["Si", 0.5, 0.1667, 0.473], ["Si", 0.6667, 0.5, 0.473], ["Si", 0.8333, 0.8333, 0.473], ["Si", 0.6667, 1.0, 0.473], ["Si", 0.8333, 0.3333, 0.473], ["Si", 0.0, 0.6667, 0.473], ["Si", 0.0, 0.1667, 0.473], ["C", 0.1667, 0.6667, 0.4596], ["C", 0.3333, 0.0, 0.4596], ["C", 0.1667, 0.1667, 0.4596], ["C", 0.3333, 0.5, 0.4596], ["C", 0.5, 0.8333, 0.4596], ["C", 0.5, 0.3333, 0.4596], ["C", 0.6667, 0.6667, 0.4596], ["C", 0.8333, 0.0, 0.4596], ["C", 0.6667, 0.1667, 0.4596], ["C", 0.8333, 0.5, 0.4596], ["C", 0.0, 0.8333, 0.4596], ["C", 0.0, 0.3333, 0.4596], ["Si", 0.1667, 0.6667, 0.4197], ["Si", 0.3333, 0.0, 0.4197], ["Si", 0.1667, 0.1667, 0.4197], ["Si", 0.3333, 0.5, 0.4197], ["Si", 0.5, 0.8333, 0.4197], ["Si", 0.5, 0.3333, 0.4197], ["Si", 0.6667, 0.6667, 0.4197], ["Si", 0.8333, 0.0, 0.4197], ["Si", 0.6667, 0.1667, 0.4197], ["Si", 0.8333, 0.5, 0.4197], ["Si", 0.0, 0.8333, 0.4197], ["Si", 0.0, 0.3333, 0.4197], ["C", 1.0, 0.5, 0.4065], ["C", 0.1667, 0.8333, 0.4065], ["C", 0.0, 0.0, 0.4065], ["C", 0.1667, 0.3333, 0.4065], ["C", 0.3333, 0.6667, 0.4065], ["C", 0.3333, 0.1667, 0.4065], ["C", 0.5, 0.5, 0.4065], ["C", 0.6667, 0.8333, 0.4065], ["C", 0.5, 1.0, 0.4065], ["C", 0.6667, 0.3333, 0.4065], ["C", 0.8333, 0.6667, 0.4065], ["C", 0.8333, 0.1667, 0.4065], ["Si", 1.0, 0.5, 0.3665], ["Si", 0.1667, 0.8333, 0.3665], ["Si", 0.0, 0.0, 0.3665], ["Si", 0.1667, 0.3333, 0.3665], ["Si", 0.3333, 0.6667, 0.3665], ["Si", 0.3333, 0.1667, 0.3665], ["Si", 0.5, 0.5, 0.3665], ["Si", 0.6667, 0.8333, 0.3665], ["Si", 0.5, 1.0, 0.3665], ["Si", 0.6667, 0.3333, 0.3665], ["Si", 0.8333, 0.6667, 0.3665], ["Si", 0.8333, 0.1667, 0.3665], ["C", 0.1667, 0.6667, 0.3532], ["C", 0.3333, 0.0, 0.3532], ["C", 0.1667, 0.1667, 0.3532], ["C", 0.3333, 0.5, 0.3532], ["C", 0.5, 0.8333, 0.3532], ["C", 0.5, 0.3333, 0.3532], ["C", 0.6667, 0.6667, 0.3532], ["C", 0.8333, 0.0, 0.3532], ["C", 0.6667, 0.1667, 0.3532], ["C", 0.8333, 0.5, 0.3532], ["C", 0.0, 0.8333, 0.3532], ["C", 0.0, 0.3333, 0.3532], ["H", 0.1667, 0.6667, 0.3305], ["H", 0.3333, 0.0, 0.3305], ["H", 0.1667, 0.1667, 0.3305], ["H", 0.3333, 0.5, 0.3305], ["H", 0.5, 0.8333, 0.3305], ["H", 0.5, 0.3333, 0.3305], ["H", 0.6667, 0.6667, 0.3305], ["H", 0.8333, 0.0, 0.3305], ["H", 0.6667, 0.1667, 0.3305], ["H", 0.8333, 0.5, 0.3305], ["H", 0.0, 0.8333, 0.3305], ["H", 0.0, 0.3333, 0.3305], ["Si", 0.0, 0.5006, 0.9997], ["Si", 0.1722, 0.8331, 0.0005], ["Si", 0.0035, 0.9995, 0.0012], ["Si", 0.1675, 0.3376, 0.9992], ["Si", 0.3327, 0.6709, 0.0005], ["Si", 0.3342, 0.1689, 0.9999], ["Si", 0.5013, 0.5032, 0.999], ["Si", 0.6677, 0.8359, 0.9994], ["Si", 0.5046, 0.0036, 0.9996], ["Si", 0.6688, 0.3314, 0.0006], ["Si", 0.8307, 0.6646, 0.9993], ["Si", 0.8357, 0.1705, 0.0005], ["C", 0.1668, 0.6672, 0.0138], ["C", 0.3356, 0.0018, 0.0131], ["C", 0.168, 0.1702, 0.0131], ["C", 0.3349, 0.5036, 0.0123], ["C", 0.501, 0.835, 0.013], ["C", 0.5016, 0.3358, 0.0126], ["C", 0.6668, 0.6682, 0.0131], ["C", 0.8356, 0.0016, 0.013], ["C", 0.6683, 0.167, 0.0143], ["C", 0.8334, 0.5007, 0.0131], ["C", 0.0021, 0.8303, 0.0129], ["C", 0.0023, 0.3357, 0.0137], ["Si", 0.1665, 0.6667, 0.0535], ["Si", 0.3338, 0.0004, 0.0531], ["Si", 0.1668, 0.1676, 0.0531], ["Si", 0.3337, 0.5007, 0.0529], ["Si", 0.5003, 0.8336, 0.0531], ["Si", 0.5003, 0.334, 0.0529], ["Si", 0.6665, 0.6667, 0.0529], ["Si", 0.8336, 0.0003, 0.0531], ["Si", 0.6668, 0.1666, 0.0535], ["Si", 0.8333, 0.5002, 0.053], ["Si", 0.0003, 0.8322, 0.0531], ["Si", 0.0005, 0.3337, 0.0532], ["C", 0.1667, 0.5, 0.0664], ["C", 0.3333, 0.8333, 0.0664], ["C", 0.1667, 1.0, 0.0664], ["C", 0.3333, 0.3333, 0.0664], ["C", 0.5, 0.6667, 0.0664], ["C", 0.5, 0.1667, 0.0664], ["C", 0.6667, 0.5, 0.0664], ["C", 0.8333, 0.8333, 0.0664], ["C", 0.6667, 1.0, 0.0664], ["C", 0.8333, 0.3333, 0.0664], ["C", 0.0, 0.6667, 0.0664], ["C", 0.0, 0.1667, 0.0664], ["Si", 0.1667, 0.5, 0.1065], ["Si", 0.3333, 0.8333, 0.1065], ["Si", 0.1667, 1.0, 0.1065], ["Si", 0.3333, 0.3333, 0.1065], ["Si", 0.5, 0.6667, 0.1065], ["Si", 0.5, 0.1667, 0.1065], ["Si", 0.6667, 0.5, 0.1065], ["Si", 0.8333, 0.8333, 0.1065], ["Si", 0.6667, 1.0, 0.1065], ["Si", 0.8333, 0.3333, 0.1065], ["Si", 0.0, 0.6667, 0.1065], ["Si", 0.0, 0.1667, 0.1065], ["C", 0.1667, 0.6667, 0.1198], ["C", 0.3333, 0.0, 0.1198], ["C", 0.1667, 0.1667, 0.1198], ["C", 0.3333, 0.5, 0.1198], ["C", 0.5, 0.8333, 0.1198], ["C", 0.5, 0.3333, 0.1198], ["C", 0.6667, 0.6667, 0.1198], ["C", 0.8333, 0.0, 0.1198], ["C", 0.6667, 0.1667, 0.1198], ["C", 0.8333, 0.5, 0.1198], ["C", 0.0, 0.8333, 0.1198], ["C", 0.0, 0.3333, 0.1198], ["Si", 0.1667, 0.6667, 0.1597], ["Si", 0.3333, 0.0, 0.1597], ["Si", 0.1667, 0.1667, 0.1597], ["Si", 0.3333, 0.5, 0.1597], ["Si", 0.5, 0.8333, 0.1597], ["Si", 0.5, 0.3333, 0.1597], ["Si", 0.6667, 0.6667, 0.1597], ["Si", 0.8333, 0.0, 0.1597], ["Si", 0.6667, 0.1667, 0.1597], ["Si", 0.8333, 0.5, 0.1597], ["Si", 0.0, 0.8333, 0.1597], ["Si", 0.0, 0.3333, 0.1597], ["C", 1.0, 0.5, 0.1729], ["C", 0.1667, 0.8333, 0.1729], ["C", 0.0, 0.0, 0.1729], ["C", 0.1667, 0.3333, 0.1729], ["C", 0.3333, 0.6667, 0.1729], ["C", 0.3333, 0.1667, 0.1729], ["C", 0.5, 0.5, 0.1729], ["C", 0.6667, 0.8333, 0.1729], ["C", 0.5, 1.0, 0.1729], ["C", 0.6667, 0.3333, 0.1729], ["C", 0.8333, 0.6667, 0.1729], ["C", 0.8333, 0.1667, 0.1729], ["Si", 1.0, 0.5, 0.213], ["Si", 0.1667, 0.8333, 0.213], ["Si", 0.0, 0.0, 0.213], ["Si", 0.1667, 0.3333, 0.213], ["Si", 0.3333, 0.6667, 0.213], ["Si", 0.3333, 0.1667, 0.213], ["Si", 0.5, 0.5, 0.213], ["Si", 0.6667, 0.8333, 0.213], ["Si", 0.5, 1.0, 0.213], ["Si", 0.6667, 0.3333, 0.213], ["Si", 0.8333, 0.6667, 0.213], ["Si", 0.8333, 0.1667, 0.213], ["C", 0.1667, 0.6667, 0.2263], ["C", 0.3333, 0.0, 0.2263], ["C", 0.1667, 0.1667, 0.2263], ["C", 0.3333, 0.5, 0.2263], ["C", 0.5, 0.8333, 0.2263], ["C", 0.5, 0.3333, 0.2263], ["C", 0.6667, 0.6667, 0.2263], ["C", 0.8333, 0.0, 0.2263], ["C", 0.6667, 0.1667, 0.2263], ["C", 0.8333, 0.5, 0.2263], ["C", 0.0, 0.8333, 0.2263], ["C", 0.0, 0.3333, 0.2263], ["H", 0.1667, 0.6667, 0.2489], ["H", 0.3333, 0.0, 0.2489], ["H", 0.1667, 0.1667, 0.2489], ["H", 0.3333, 0.5, 0.2489], ["H", 0.5, 0.8333, 0.2489], ["H", 0.5, 0.3333, 0.2489], ["H", 0.6667, 0.6667, 0.2489], ["H", 0.8333, 0.0, 0.2489], ["H", 0.6667, 0.1667, 0.2489], ["H", 0.8333, 0.5, 0.2489], ["H", 0.0, 0.8333, 0.2489], ["H", 0.0, 0.3333, 0.2489], ["O", 0.3421, 0.6618, 0.6165], ["Sc", 0.5135, 0.6598, 0.6402], ["O", 0.3187, 0.8121, 0.9238], ["O", 0.4491, 0.3797, 0.9143], ["O", 0.3257, 0.9133, 0.7047], ["O", 0.0975, 0.6963, 0.7687], ["O", 0.2114, 0.4226, 0.7304], ["O", 0.6834, 0.3531, 0.6148], ["O", 0.0059, 0.3127, 0.6687], ["O", 0.1427, 0.3486, 0.9096], ["O", 0.1504, 0.0157, 0.73], ["O", 0.5188, 0.8757, 0.8927], ["O", 0.4316, 0.4024, 0.7498], ["B", 0.7114, 0.661, 0.7436], ["O", 0.3029, 0.1213, 0.907], ["Sc", 0.9953, 0.351, 0.9401], ["O", 0.1048, 0.4557, 0.7845], ["O", 0.6735, 0.8491, 0.6158], ["Sc", 0.9995, 0.5634, 0.8015], ["O", 0.17, 0.3433, 0.614], ["O", 0.1707, 0.3528, 0.9643], ["Sc", 0.6428, 0.4503, 0.9389], ["O", 0.8329, 0.1194, 0.8537], ["O", 0.4926, 0.0246, 0.6141], ["Sc", 0.5579, 0.9775, 0.785], ["Sc", 0.2188, 0.2435, 0.7434], ["B", 0.3972, 0.0655, 0.625], ["Sc", 0.9766, 0.1673, 0.8892], ["O", 0.8494, 0.6793, 0.615], ["O", 0.4986, 0.5033, 0.964], ["O", 0.0812, 0.6415, 0.7129], ["B", 0.9292, 0.5626, 0.9003], ["B", 0.5463, 0.4406, 0.7675], ["O", 0.3517, 0.6236, 0.9042], ["B", 0.9326, 0.9162, 0.895], ["O", 0.0962, 0.5914, 0.8461], ["O", 0.0666, 0.3149, 0.8557], ["Sc", 0.6771, 0.0224, 0.6402], ["O", 0.6756, 0.7745, 0.8438], ["B", 0.4605, 0.8116, 0.7404], ["O", 0.3242, 0.1643, 0.9656], ["Sc", 0.199, 0.5867, 0.7496], ["O", 0.8364, 0.1856, 0.9663], ["B", 0.0603, 0.3111, 0.7904], ["O", 0.8396, 0.1904, 0.9136], ["O", 0.7461, 0.1666, 0.6754], ["Sc", 0.5584, 0.0447, 0.6991], ["Sc", 0.1529, 0.4621, 0.643], ["O", 0.9611, 0.698, 0.8301], ["Sc", 0.3203, 0.7461, 0.6827], ["O", 0.3501, 0.5668, 0.6703], ["Sc", 0.0675, 0.7988, 0.7379], ["O", 0.3215, 0.6868, 0.9653], ["O", 0.5089, 0.5165, 0.6147], ["Sc", 0.1629, 0.5008, 0.8794], ["O", 0.1999, 0.8343, 0.9642], ["O", 0.853, 0.7189, 0.7334], ["O", 0.0205, 0.5094, 0.9052], ["O", 0.1199, 0.6276, 0.664], ["B", 0.2835, 0.7779, 0.9514], ["O", 0.811, 0.1617, 0.6128], ["O", 0.9485, 0.2413, 0.8103], ["O", 0.8838, 0.5657, 0.6785], ["Sc", 0.2543, 0.0439, 0.693], ["B", 0.4606, 0.3042, 0.6942], ["O", 0.6672, 0.581, 0.7677], ["B", 0.1724, 0.9041, 0.6407], ["O", 0.359, 0.1555, 0.6127], ["O", 0.6762, 0.8415, 0.965], ["O", 0.0043, 0.0028, 0.6121], ["O", 0.0015, 0.0101, 0.9169], ["B", 0.0171, 0.6559, 0.8517], ["O", 0.0051, 0.4952, 0.6144], ["Sc", 0.6334, 0.9252, 0.8551], ["O", 0.3982, 0.7747, 0.7666], ["B", 0.4329, 0.2401, 0.9113], ["O", 0.5136, 0.0078, 0.9654], ["O", 0.6421, 0.1811, 0.78], ["O", 0.5335, 0.9416, 0.8235], ["O", 0.6193, 0.6651, 0.7241], ["Sc", 0.8481, 0.5102, 0.6343], ["B", 0.4047, 0.774, 0.9065], ["Sc", 0.8859, 0.8874, 0.6426], ["O", 0.6717, 0.3228, 0.966], ["O", 0.5517, 0.3391, 0.7839], ["B", 0.0256, 0.6068, 0.6857], ["O", 0.0042, 0.5014, 0.9658], ["B", 0.6704, 0.3164, 0.7868], ["O", 0.869, 0.0495, 0.6615], ["Sc", 0.4046, 0.5132, 0.7104], ["O", 0.9673, 0.6672, 0.8783], ["O", 0.5167, 0.8912, 0.6685], ["Sc", 0.1892, 0.0205, 0.9399], ["Sc", 0.6585, 0.1481, 0.9386], ["O", 0.3173, 0.268, 0.6993], ["O", 0.806, 0.5213, 0.9136], ["O", 0.7074, 0.7247, 0.6626], ["Sc", 0.8306, 0.7558, 0.8552], ["O", 0.5556, 0.4462, 0.6902], ["O", 0.5749, 0.9471, 0.7357], ["Sc", 0.3339, 0.4594, 0.9333], ["O", 0.8123, 0.7858, 0.901], ["O", 0.1567, 0.842, 0.6148], ["B", 0.9468, 0.2257, 0.8387], ["O", 0.8139, 0.6616, 0.9644], ["Sc", 0.8292, 0.8372, 0.9444], ["B", 0.8853, 0.1838, 0.6696], ["O", 0.4876, 0.1924, 0.6936], ["O", 0.8027, 0.4247, 0.7948], ["O", 0.0102, 0.9803, 0.967], ["O", 0.3872, 0.702, 0.7204], ["O", 0.968, 0.9643, 0.8681], ["O", 0.112, 0.2353, 0.7772], ["Sc", 0.7407, 0.6302, 0.6933], ["O", 0.5598, 0.2402, 0.9166], ["O", 0.3194, 0.996, 0.6495], ["O", 0.0765, 0.8953, 0.6607]]}, "structure_after_r2scan": {"lattice_angstrom": [[9.228, 5.328, 0.0], [-9.228, 5.328, 0.0], [0.0, 0.0, 47.294]], "sites_fractional": [["Si", 0.0008, 0.4959, 0.5791], ["Si", 0.1617, 0.8314, 0.5789], ["Si", 0.0006, 0.0009, 0.5789], ["Si", 0.167, 0.3323, 0.5796], ["Si", 0.3326, 0.6643, 0.5816], ["Si", 0.3366, 0.1677, 0.5779], ["Si", 0.4991, 0.5, 0.5798], ["Si", 0.6687, 0.8352, 0.5797], ["Si", 0.4986, 0.0042, 0.5778], ["Si", 0.668, 0.3359, 0.5801], ["Si", 0.8348, 0.6692, 0.5794], ["Si", 0.83, 0.1651, 0.5795], ["C", 0.1672, 0.6664, 0.5674], ["C", 0.3301, 0.9973, 0.5655], ["C", 0.1691, 0.167, 0.5664], ["C", 0.3332, 0.5006, 0.5663], ["C", 0.4997, 0.8349, 0.5678], ["C", 0.5016, 0.3351, 0.5662], ["C", 0.6672, 0.668, 0.5666], ["C", 0.8331, 0.0003, 0.566], ["C", 0.6652, 0.1687, 0.5658], ["C", 0.8354, 0.5017, 0.5665], ["C", 0.9994, 0.8336, 0.5655], ["C", 0.9988, 0.3304, 0.5661], ["Si", 0.1669, 0.6663, 0.5267], ["Si", 0.3323, 0.9991, 0.5257], ["Si", 0.1672, 0.1669, 0.5263], ["Si", 0.3331, 0.5002, 0.5266], ["Si", 0.4999, 0.8333, 0.5267], ["Si", 0.5004, 0.3339, 0.5263], ["Si", 0.667, 0.6672, 0.5265], ["Si", 0.8331, 0.9998, 0.5263], ["Si", 0.6665, 0.1673, 0.5261], ["Si", 0.8337, 0.5002, 0.5264], ["Si", 0.9996, 0.833, 0.526], ["Si", 0.9996, 0.3325, 0.5263], ["C", 0.1667, 0.5, 0.513], ["C", 0.3333, 0.8333, 0.513], ["C", 0.1667, 1.0, 0.513], ["C", 0.3333, 0.3333, 0.513], ["C", 0.5, 0.6667, 0.513], ["C", 0.5, 0.1667, 0.513], ["C", 0.6667, 0.5, 0.513], ["C", 0.8333, 0.8333, 0.513], ["C", 0.6667, 1.0, 0.513], ["C", 0.8333, 0.3333, 0.513], ["C", 0.0, 0.6667, 0.513], ["C", 0.0, 0.1667, 0.513], ["Si", 0.1667, 0.5, 0.473], ["Si", 0.3333, 0.8333, 0.473], ["Si", 0.1667, 1.0, 0.473], ["Si", 0.3333, 0.3333, 0.473], ["Si", 0.5, 0.6667, 0.473], ["Si", 0.5, 0.1667, 0.473], ["Si", 0.6667, 0.5, 0.473], ["Si", 0.8333, 0.8333, 0.473], ["Si", 0.6667, 1.0, 0.473], ["Si", 0.8333, 0.3333, 0.473], ["Si", 0.0, 0.6667, 0.473], ["Si", 0.0, 0.1667, 0.473], ["C", 0.1667, 0.6667, 0.4596], ["C", 0.3333, 0.0, 0.4596], ["C", 0.1667, 0.1667, 0.4596], ["C", 0.3333, 0.5, 0.4596], ["C", 0.5, 0.8333, 0.4596], ["C", 0.5, 0.3333, 0.4596], ["C", 0.6667, 0.6667, 0.4596], ["C", 0.8333, 0.0, 0.4596], ["C", 0.6667, 0.1667, 0.4596], ["C", 0.8333, 0.5, 0.4596], ["C", 0.0, 0.8333, 0.4596], ["C", 0.0, 0.3333, 0.4596], ["Si", 0.1667, 0.6667, 0.4197], ["Si", 0.3333, 0.0, 0.4197], ["Si", 0.1667, 0.1667, 0.4197], ["Si", 0.3333, 0.5, 0.4197], ["Si", 0.5, 0.8333, 0.4197], ["Si", 0.5, 0.3333, 0.4197], ["Si", 0.6667, 0.6667, 0.4197], ["Si", 0.8333, 0.0, 0.4197], ["Si", 0.6667, 0.1667, 0.4197], ["Si", 0.8333, 0.5, 0.4197], ["Si", 0.0, 0.8333, 0.4197], ["Si", 0.0, 0.3333, 0.4197], ["C", 1.0, 0.5, 0.4065], ["C", 0.1667, 0.8333, 0.4065], ["C", 0.0, 0.0, 0.4065], ["C", 0.1667, 0.3333, 0.4065], ["C", 0.3333, 0.6667, 0.4065], ["C", 0.3333, 0.1667, 0.4065], ["C", 0.5, 0.5, 0.4065], ["C", 0.6667, 0.8333, 0.4065], ["C", 0.5, 1.0, 0.4065], ["C", 0.6667, 0.3333, 0.4065], ["C", 0.8333, 0.6667, 0.4065], ["C", 0.8333, 0.1667, 0.4065], ["Si", 1.0, 0.5, 0.3665], ["Si", 0.1667, 0.8333, 0.3665], ["Si", 0.0, 0.0, 0.3665], ["Si", 0.1667, 0.3333, 0.3665], ["Si", 0.3333, 0.6667, 0.3665], ["Si", 0.3333, 0.1667, 0.3665], ["Si", 0.5, 0.5, 0.3665], ["Si", 0.6667, 0.8333, 0.3665], ["Si", 0.5, 1.0, 0.3665], ["Si", 0.6667, 0.3333, 0.3665], ["Si", 0.8333, 0.6667, 0.3665], ["Si", 0.8333, 0.1667, 0.3665], ["C", 0.1667, 0.6667, 0.3532], ["C", 0.3333, 0.0, 0.3532], ["C", 0.1667, 0.1667, 0.3532], ["C", 0.3333, 0.5, 0.3532], ["C", 0.5, 0.8333, 0.3532], ["C", 0.5, 0.3333, 0.3532], ["C", 0.6667, 0.6667, 0.3532], ["C", 0.8333, 0.0, 0.3532], ["C", 0.6667, 0.1667, 0.3532], ["C", 0.8333, 0.5, 0.3532], ["C", 0.0, 0.8333, 0.3532], ["C", 0.0, 0.3333, 0.3532], ["H", 0.1667, 0.6667, 0.3305], ["H", 0.3333, 0.0, 0.3305], ["H", 0.1667, 0.1667, 0.3305], ["H", 0.3333, 0.5, 0.3305], ["H", 0.5, 0.8333, 0.3305], ["H", 0.5, 0.3333, 0.3305], ["H", 0.6667, 0.6667, 0.3305], ["H", 0.8333, 0.0, 0.3305], ["H", 0.6667, 0.1667, 0.3305], ["H", 0.8333, 0.5, 0.3305], ["H", 0.0, 0.8333, 0.3305], ["H", 0.0, 0.3333, 0.3305], ["Si", 0.9988, 0.498, 0.9995], ["Si", 0.1703, 0.8307, 0.0006], ["Si", 0.0012, 0.9978, 0.0007], ["Si", 0.1656, 0.3347, 0.9996], ["Si", 0.3314, 0.669, 0.0006], ["Si", 0.3318, 0.166, 0.9998], ["Si", 0.499, 0.5005, 0.999], ["Si", 0.6659, 0.8337, 0.9996], ["Si", 0.5021, 0.0006, 0.9998], ["Si", 0.6665, 0.3292, 0.001], ["Si", 0.8285, 0.6616, 0.9994], ["Si", 0.8337, 0.1684, 0.001], ["C", 0.1651, 0.6649, 0.0138], ["C", 0.3338, 0.9998, 0.013], ["C", 0.1662, 0.1676, 0.013], ["C", 0.3332, 0.5016, 0.0123], ["C", 0.4996, 0.833, 0.0131], ["C", 0.4994, 0.3333, 0.0126], ["C", 0.6649, 0.666, 0.013], ["C", 0.8343, 0.9998, 0.013], ["C", 0.6662, 0.1647, 0.0143], ["C", 0.8324, 0.4986, 0.013], ["C", 0.0004, 0.8289, 0.0125], ["C", 0.0009, 0.3336, 0.0138], ["Si", 0.1661, 0.6662, 0.0534], ["Si", 0.3335, 1.0, 0.0531], ["Si", 0.1663, 0.167, 0.0531], ["Si", 0.3335, 0.5005, 0.0528], ["Si", 0.5001, 0.8333, 0.0531], ["Si", 0.4998, 0.3334, 0.0529], ["Si", 0.666, 0.6662, 0.0529], ["Si", 0.8335, 0.0, 0.0531], ["Si", 0.6663, 0.1661, 0.0536], ["Si", 0.8332, 0.4999, 0.053], ["Si", 0.0001, 0.8319, 0.053], ["Si", 0.0003, 0.3333, 0.0533], ["C", 0.1667, 0.5, 0.0664], ["C", 0.3333, 0.8333, 0.0664], ["C", 0.1667, 1.0, 0.0664], ["C", 0.3333, 0.3333, 0.0664], ["C", 0.5, 0.6667, 0.0664], ["C", 0.5, 0.1667, 0.0664], ["C", 0.6667, 0.5, 0.0664], ["C", 0.8333, 0.8333, 0.0664], ["C", 0.6667, 1.0, 0.0664], ["C", 0.8333, 0.3333, 0.0664], ["C", 0.0, 0.6667, 0.0664], ["C", 0.0, 0.1667, 0.0664], ["Si", 0.1667, 0.5, 0.1065], ["Si", 0.3333, 0.8333, 0.1065], ["Si", 0.1667, 1.0, 0.1065], ["Si", 0.3333, 0.3333, 0.1065], ["Si", 0.5, 0.6667, 0.1065], ["Si", 0.5, 0.1667, 0.1065], ["Si", 0.6667, 0.5, 0.1065], ["Si", 0.8333, 0.8333, 0.1065], ["Si", 0.6667, 1.0, 0.1065], ["Si", 0.8333, 0.3333, 0.1065], ["Si", 0.0, 0.6667, 0.1065], ["Si", 0.0, 0.1667, 0.1065], ["C", 0.1667, 0.6667, 0.1198], ["C", 0.3333, 0.0, 0.1198], ["C", 0.1667, 0.1667, 0.1198], ["C", 0.3333, 0.5, 0.1198], ["C", 0.5, 0.8333, 0.1198], ["C", 0.5, 0.3333, 0.1198], ["C", 0.6667, 0.6667, 0.1198], ["C", 0.8333, 0.0, 0.1198], ["C", 0.6667, 0.1667, 0.1198], ["C", 0.8333, 0.5, 0.1198], ["C", 0.0, 0.8333, 0.1198], ["C", 0.0, 0.3333, 0.1198], ["Si", 0.1667, 0.6667, 0.1597], ["Si", 0.3333, 0.0, 0.1597], ["Si", 0.1667, 0.1667, 0.1597], ["Si", 0.3333, 0.5, 0.1597], ["Si", 0.5, 0.8333, 0.1597], ["Si", 0.5, 0.3333, 0.1597], ["Si", 0.6667, 0.6667, 0.1597], ["Si", 0.8333, 0.0, 0.1597], ["Si", 0.6667, 0.1667, 0.1597], ["Si", 0.8333, 0.5, 0.1597], ["Si", 0.0, 0.8333, 0.1597], ["Si", 0.0, 0.3333, 0.1597], ["C", 1.0, 0.5, 0.1729], ["C", 0.1667, 0.8333, 0.1729], ["C", 0.0, 0.0, 0.1729], ["C", 0.1667, 0.3333, 0.1729], ["C", 0.3333, 0.6667, 0.1729], ["C", 0.3333, 0.1667, 0.1729], ["C", 0.5, 0.5, 0.1729], ["C", 0.6667, 0.8333, 0.1729], ["C", 0.5, 1.0, 0.1729], ["C", 0.6667, 0.3333, 0.1729], ["C", 0.8333, 0.6667, 0.1729], ["C", 0.8333, 0.1667, 0.1729], ["Si", 1.0, 0.5, 0.213], ["Si", 0.1667, 0.8333, 0.213], ["Si", 0.0, 0.0, 0.213], ["Si", 0.1667, 0.3333, 0.213], ["Si", 0.3333, 0.6667, 0.213], ["Si", 0.3333, 0.1667, 0.213], ["Si", 0.5, 0.5, 0.213], ["Si", 0.6667, 0.8333, 0.213], ["Si", 0.5, 1.0, 0.213], ["Si", 0.6667, 0.3333, 0.213], ["Si", 0.8333, 0.6667, 0.213], ["Si", 0.8333, 0.1667, 0.213], ["C", 0.1667, 0.6667, 0.2263], ["C", 0.3333, 0.0, 0.2263], ["C", 0.1667, 0.1667, 0.2263], ["C", 0.3333, 0.5, 0.2263], ["C", 0.5, 0.8333, 0.2263], ["C", 0.5, 0.3333, 0.2263], ["C", 0.6667, 0.6667, 0.2263], ["C", 0.8333, 0.0, 0.2263], ["C", 0.6667, 0.1667, 0.2263], ["C", 0.8333, 0.5, 0.2263], ["C", 0.0, 0.8333, 0.2263], ["C", 0.0, 0.3333, 0.2263], ["H", 0.1667, 0.6667, 0.2489], ["H", 0.3333, 0.0, 0.2489], ["H", 0.1667, 0.1667, 0.2489], ["H", 0.3333, 0.5, 0.2489], ["H", 0.5, 0.8333, 0.2489], ["H", 0.5, 0.3333, 0.2489], ["H", 0.6667, 0.6667, 0.2489], ["H", 0.8333, 0.0, 0.2489], ["H", 0.6667, 0.1667, 0.2489], ["H", 0.8333, 0.5, 0.2489], ["H", 0.0, 0.8333, 0.2489], ["H", 0.0, 0.3333, 0.2489], ["O", 0.3363, 0.658, 0.6163], ["Sc", 0.4977, 0.6426, 0.6392], ["O", 0.3064, 0.7966, 0.9232], ["O", 0.4458, 0.3733, 0.9137], ["O", 0.3043, 0.8742, 0.7017], ["O", 0.0417, 0.6411, 0.7697], ["O", 0.1624, 0.3734, 0.7283], ["O", 0.6801, 0.3479, 0.6146], ["O", 0.9841, 0.2814, 0.6697], ["O", 0.1321, 0.3221, 0.9095], ["O", 0.111, 0.9651, 0.7298], ["O", 0.4887, 0.8444, 0.8886], ["O", 0.3778, 0.3485, 0.7495], ["B", 0.6542, 0.6093, 0.7434], ["O", 0.2953, 0.115, 0.9072], ["Sc", 0.9913, 0.3399, 0.9408], ["O", 0.0545, 0.4033, 0.7813], ["O", 0.6671, 0.8359, 0.6156], ["Sc", 0.9449, 0.499, 0.801], ["O", 0.1638, 0.3307, 0.6136], ["O", 0.1665, 0.3456, 0.9645], ["Sc", 0.6367, 0.4434, 0.9393], ["O", 0.8123, 0.0776, 0.855], ["O", 0.486, 0.0193, 0.6143], ["Sc", 0.5043, 0.9269, 0.7809], ["Sc", 0.1688, 0.1939, 0.7419], ["B", 0.3894, 0.0602, 0.6248], ["Sc", 0.9596, 0.138, 0.891], ["O", 0.8429, 0.6732, 0.6146], ["O", 0.4937, 0.4963, 0.9638], ["O", 0.0324, 0.6045, 0.7147], ["B", 0.921, 0.5354, 0.9008], ["B", 0.4907, 0.3886, 0.7676], ["O", 0.33, 0.6, 0.9042], ["B", 0.9155, 0.8783, 0.8936], ["O", 0.0612, 0.5408, 0.8447], ["O", 0.0451, 0.2754, 0.8559], ["Sc", 0.663, 0.0055, 0.6388], ["O", 0.6442, 0.7287, 0.8454], ["B", 0.408, 0.76, 0.7376], ["O", 0.3188, 0.1586, 0.9654], ["Sc", 0.1444, 0.5378, 0.7467], ["O", 0.8323, 0.182, 0.9667], ["B", 0.0142, 0.2625, 0.7891], ["O", 0.8313, 0.1743, 0.9142], ["O", 0.7239, 0.1362, 0.6762], ["Sc", 0.5323, 0.0086, 0.6985], ["Sc", 0.1237, 0.4282, 0.6429], ["O", 0.9099, 0.632, 0.8298], ["Sc", 0.3005, 0.7154, 0.6783], ["O", 0.323, 0.533, 0.6681], ["Sc", 0.0091, 0.7493, 0.7407], ["O", 0.3199, 0.6837, 0.9653], ["O", 0.5025, 0.5063, 0.6139], ["Sc", 0.1485, 0.467, 0.8784], ["O", 0.1963, 0.8296, 0.9639], ["O", 0.798, 0.6722, 0.7342], ["O", 0.015, 0.4854, 0.9048], ["O", 0.0861, 0.5913, 0.666], ["B", 0.2774, 0.7696, 0.9512], ["O", 0.8051, 0.1506, 0.6133], ["O", 0.9167, 0.207, 0.8117], ["O", 0.8512, 0.5396, 0.6784], ["Sc", 0.223, 0.9999, 0.6934], ["B", 0.4233, 0.2619, 0.6944], ["O", 0.6099, 0.5298, 0.7676], ["B", 0.1623, 0.8923, 0.6397], ["O", 0.3548, 0.1523, 0.6126], ["O", 0.6743, 0.8382, 0.9651], ["O", 0.9962, 0.9916, 0.6127], ["O", 0.9893, 0.9802, 0.9145], ["B", 0.9816, 0.6042, 0.8508], ["O", 0.9986, 0.4861, 0.6141], ["Sc", 0.609, 0.8867, 0.8528], ["O", 0.3386, 0.7265, 0.7633], ["B", 0.4268, 0.2321, 0.9115], ["O", 0.5082, 0.0024, 0.9654], ["O", 0.5779, 0.1283, 0.7742], ["O", 0.517, 0.8968, 0.8188], ["O", 0.5645, 0.6127, 0.7234], ["Sc", 0.8425, 0.5045, 0.6337], ["B", 0.3821, 0.7505, 0.9051], ["Sc", 0.8683, 0.863, 0.6411], ["O", 0.666, 0.3177, 0.9664], ["O", 0.4973, 0.2898, 0.7848], ["B", 0.9896, 0.5753, 0.6868], ["O", 0.0034, 0.4951, 0.9655], ["B", 0.6129, 0.2615, 0.7841], ["O", 0.8467, 0.0199, 0.6619], ["Sc", 0.3547, 0.4635, 0.7078], ["O", 0.9471, 0.6299, 0.8777], ["O", 0.5, 0.8618, 0.6665], ["Sc", 0.1844, 0.0121, 0.9402], ["Sc", 0.6547, 0.1457, 0.9401], ["O", 0.2773, 0.2214, 0.6987], ["O", 0.8042, 0.4971, 0.9159], ["O", 0.6879, 0.6979, 0.6624], ["Sc", 0.7962, 0.7042, 0.8568], ["O", 0.5131, 0.4033, 0.6886], ["O", 0.5311, 0.8912, 0.734], ["Sc", 0.3255, 0.4436, 0.9335], ["O", 0.7923, 0.7534, 0.9021], ["O", 0.1504, 0.8304, 0.6142], ["B", 0.923, 0.1858, 0.8399], ["O", 0.81, 0.6561, 0.9645], ["Sc", 0.8233, 0.8285, 0.9445], ["B", 0.863, 0.1524, 0.6706], ["O", 0.4564, 0.1547, 0.6964], ["O", 0.7486, 0.3627, 0.7918], ["O", 0.0051, 0.9795, 0.9662], ["O", 0.3365, 0.6519, 0.7176], ["O", 0.9473, 0.911, 0.8662], ["O", 0.0567, 0.1797, 0.7754], ["Sc", 0.6973, 0.5896, 0.6928], ["O", 0.5518, 0.2302, 0.917], ["O", 0.3071, 0.9887, 0.6488], ["O", 0.0619, 0.8706, 0.6599]]}, "definitions": "The barrier for holes is the channel's valence edge less the insulator's, and that for electrons is the insulator's conduction edge less the channel's. By our own rule, the glass's valence edge passes over one filled level for every 20 anions, which in oxides usually puts it 0.2 to 0.7 eV under the highest, and with nitrogen can put it further. Its conduction edge passes over up to as many empty levels that are spread over fewer than ten atoms.", "run_times": ["r²SCAN and HSE06 on the channel's crystal (8 atoms): 8 s on 16 vCPUs (Intel Xeon).", "melt, quench and vibrations of the glass with PET-MAD, 6 runs (115 atoms): 1,455 to 3,035 s each on 4 vCPUs (AMD EPYC, Intel Xeon).", "r²SCAN relaxation of the glass in the DFT code, 6 runs (115 atoms): 181 to 1,124 s each on 16 vCPUs (AMD EPYC, Intel Xeon).", "levels of the glass in the DFT code, once with HSE06 and twice with dielectric-dependent PBE0, 6 runs (115 atoms): 339 to 747 s each on 16 vCPUs (AMD EPYC, Intel Xeon).", "melt and quench of the insulator on the channel with PET-MAD, 10 runs (285 atoms): 635 to 2,278 s each on 16 vCPUs (AMD EPYC, Intel Xeon).", "r²SCAN relaxation of the stack in the DFT code, 10 runs (381 atoms): 304 to 565 s each on 16 vCPUs (AMD EPYC, Intel Xeon)."]}